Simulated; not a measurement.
{"formula": "Ca2Zn2As3", "space_group": "C2/m", "property": "Seebeck coefficient against doping and temperature", "of": {"carriers": "electrons"}, "method": {"name": "Boltzmann equation at a constant relaxation time, on r²SCAN's bands with spin–orbit coupling", "program": "The DFT code and BoltzTraP2 26.3.1", "known_error": "In our tests on 18 doped crystals with gaps under 1 eV in r²SCAN, it missed 76 measured coefficients by 24 μV/K in the median, and nine in ten by under 100."}, "notes": ["BoltzTraP2 interpolated the bands from 277 k-points that symmetry leaves distinct, and misses further points near the edges by about 1 meV.", "Each mass is that of one parabolic band with as many electrons and the same conductivity or Seebeck coefficient. Those are of the electrons alone, and count the undoped crystal's own among them.", "The values without an axis are for grains of all orientations side by side. In so low a symmetry the axes are the conductivity's principal ones, which are found anew at each doping and temperature.", "While one sign of carrier conducts, the coefficient depends on how the relaxation time changes with energy, and not on its length. The second set of values has scattering in proportion to the density of states, which in doped crystals missed measurements by more, nearly always falling short, and sometimes had the wrong sign.", "The highest power factor is sought among the dopings of 10¹⁷ to 10²¹ per cm³ that give the coefficient the carriers' own sign, and leave the Fermi level within 0.5 eV of the gap.", "Doping only moves the Fermi level in the static crystal's bands, which is crude at 10²¹ per cm³. Phonon drag and polarons are left out, and whether the crystal can be so doped or so heated isn't calculated."], "caution": "Some of these results are doubtful; see the notes after them.", "values": {"net_doping_per_cm3": [1e+18, 1e+19, 1e+20, 1e+21], "seebeck_coefficient_microvolt_per_K": {"300 K": [-440, -253, -106, -14], "600 K": [-334, -349, -169, -35], "900 K": [23, -214, -213, -62]}, "seebeck_coefficient_with_scattering_by_density_of_states_microvolt_per_K": {"300 K": [-341, -158, -48, 20], "600 K": [-300, -265, -99, 25], "900 K": [48, -154, -142, 4]}, "seebeck_coefficient_by_axis_microvolt_per_K": {"best conducting": {"300 K": [-446, -258, -107, -10], "600 K": [-255, -351, -172, -33], "900 K": [115, -150, -214, -62]}, "second": {"300 K": [-435, -248, -104, -17], "600 K": [-428, -347, -166, -36], "900 K": [-135, -297, -212, -59]}, "third": {"300 K": [-438, -253, -106, -20], "600 K": [-402, -347, -165, -51], "900 K": [-119, -267, -211, -80]}}, "conductivity_over_relaxation_time_1e18_per_ohm_m_s": {"300 K": [0.088, 0.84, 6.6, 24], "600 K": [0.09, 0.61, 5.3, 23], "900 K": [0.52, 0.66, 4.0, 20]}, "conductivity_over_relaxation_time_by_axis_1e18_per_ohm_m_s": {"best conducting": {"300 K": [0.12, 1.2, 9.8, 38], "600 K": [0.14, 0.9, 7.8, 35], "900 K": [0.99, 1.1, 6.0, 31]}, "second": {"300 K": [0.12, 1.1, 8.5, 30], "600 K": [0.1, 0.78, 6.7, 28], "900 K": [0.48, 0.75, 5.0, 25]}, "third": {"300 K": [0.023, 0.22, 1.6, 4.3], "600 K": [0.022, 0.16, 1.3, 5.0], "900 K": [0.11, 0.16, 1.0, 4.9]}}, "undoped_seebeck_coefficient_microvolt_per_K": {"300 K": -71, "600 K": 19, "900 K": 59}, "undoped_seebeck_coefficient_with_scattering_by_density_of_states_microvolt_per_K": {"300 K": -364, "600 K": -23, "900 K": 78}, "undoped_seebeck_coefficient_by_axis_microvolt_per_K": {"best conducting": {"300 K": 167, "600 K": 146, "900 K": 147}, "second": {"300 K": -437, "600 K": -193, "900 K": -101}, "third": {"300 K": -384, "600 K": -182, "900 K": -94}}, "undoped_conductivity_over_relaxation_time_1e18_per_ohm_m_s": {"300 K": 0.00022, "600 K": 0.067, "900 K": 0.53}, "undoped_conductivity_over_relaxation_time_by_axis_1e18_per_ohm_m_s": {"best conducting": {"300 K": 0.0004, "600 K": 0.12, "900 K": 1.0}, "second": {"300 K": 0.00022, "600 K": 0.062, "900 K": 0.46}, "third": {"300 K": 4.7e-05, "600 K": 0.014, "900 K": 0.1}}, "undoped_carriers_of_each_sign_per_cm3": {"300 K": 1400000000000000.0, "600 K": 5.2e+17, "900 K": 5.1e+18}, "fermi_level_above_the_conduction_band_bottom_eV": {"300 K": [-0.06, 0.0, 0.09, 0.31], "600 K": [-0.19, -0.08, 0.06, 0.29], "900 K": [-0.23, -0.17, 0.0, 0.27]}, "conductivity_mass_in_electron_masses": {"300 K": [0.32, 0.33, 0.42, 1.2], "600 K": [0.46, 0.46, 0.53, 1.2], "900 K": [0.63, 0.64, 0.7, 1.4]}, "seebeck_mass_in_electron_masses": {"300 K": [0.66, 0.7, 0.83, 0.45], "600 K": [0.77, 0.77, 0.79, 0.59], "900 K": [0.79, 0.79, 0.79, 0.7]}, "highest_power_factor_over_relaxation_time_1e10_W_per_m_K2_s": {"300 K": 7.9, "600 K": 15, "900 K": 19}, "doping_at_that_power_factor_per_cm3": {"300 K": 6e+19, "600 K": 1e+20, "900 K": 2e+20}, "seebeck_coefficient_at_that_power_factor_microvolt_per_K": {"300 K": -134, "600 K": -172, "900 K": -176}, "gap_of_these_bands_eV": 0.49}, "structure": {"cell": {"a": 15.58, "b": 4.171, "c": 11.551, "beta": 125.96}, "sites": [["Ca", "4i", 0.1076, 0, 0.4535], ["Ca", "4i", 0.234, 0, 0.8345], ["Zn", "4i", 0.0888, 0, 0.1552], ["Zn", "4i", 0.4579, 0, 0.1871], ["As", "4i", 0.1176, 0, 0.9643], ["As", "4i", 0.3443, 0, 0.6934], ["As", "4i", 0.4187, 0, 0.3747]], "relaxed_in": "r²SCAN", "starting_structure": "a calculated one, made by putting other elements into a structure from the Materials Project or the Crystallography Open Database and relaxing it with the learned potential PET-OMat"}, "ground_state": {"method": "r²SCAN", "program": "dft", "energy_above_hull_meV_per_atom": 8, "magnetic_order": "none"}, "notes_on_the_results": {"notes": ["The undoped crystal's own electrons and holes change the coefficient by 10 μV/K or more up to 10¹⁸ per cm³ at 600 K and up to 10¹⁹ at 900 K, and the second set's often at heavier doping and lower temperature too. Those values, of which some even have their sign reversed, hang on the gap, and on giving electrons and holes the same relaxation time. r²SCAN usually makes a gap too narrow. HSE06 gives these bands a gap of 0.80 eV.", "The bands have a gap of 0.49 eV, against a gap of 0.49 eV without spin–orbit coupling.", "Within 0.3 eV of their bottom, the conduction bands have minima at a point near k = (0.19, 0, 0.21) (2 valleys) and at the zone-boundary point k = (1, 0, 0) (one valley, 0.27 eV higher). Here k is in the reciprocal axes of the conventional cell. Valleys with a barrier of under 15 meV between them count as one.", "The undoped values hang on the gap, and the coefficient above all on the assumption that electrons and holes have the same relaxation time. At 600 K the two sets disagree even in its sign, so the bands alone don't settle it. At 300 K they hold only for a perfect crystal, since a real one's defects can outnumber so few carriers.", "The remaining notes are on the crystal's structure and ground state.", "In r²SCAN, a gap as narrow as this crystal's is often half the real one, or less."]}, "run_times": {"this_property": ["r²SCAN+SOC single point with band energies, 3 runs (14 atoms, 81 k-points): from 57 s (bands at 40 k-points) to 2.6 min (bands at 183 k-points) on 16 vCPUs (Intel Xeon), summing to 4.8 min.", "BoltzTraP2, band interpolation and Boltzmann transport (14 atoms, 8 bands, 277 irreducible k-points): 4 s on 4 vCPUs (Intel Xeon).", "BoltzTraP2, band interpolation and search for valleys (14 atoms, 8 bands, 277 irreducible k-points): 3 s on 4 vCPUs (Intel Xeon).", "Together these used 77 vCPU-minutes."]}}